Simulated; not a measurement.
{"formula": "Cs2RbSb2Cl9", "space_group": "P-3m1", "property": "effective masses", "method": {"name": "r²SCAN+rVV10 without spin–orbit coupling or phonons, as the bare bands' conductivity masses, averaged over each edge's carriers at 300 K", "program": "The DFT code and BoltzTraP2 26.3.1", "known_error": "In our tests against HSE06 with spin–orbit coupling, r²SCAN's mean masses were 8% off for the electrons of 12 semiconductors and 13% off for the holes of nine, which were mostly too light."}, "notes": ["A carrier's mass is the harmonic mean over directions.", "The distance to the next band is the least at one k-point, among the states within 0.1 eV of the edge.", "Spin–orbit coupling on its heavy atoms can change the masses markedly.", "Coordinates of k are in the reciprocal axes of the conventional cell.", "The remaining notes are on the crystal's structure and ground state.", "The gap of a halide in r²SCAN+rVV10 is typically 25 to 35% too narrow, by our tests.", "With spin–orbit coupling a gap in r²SCAN+rVV10 is usually too narrow, so it needn't be nearer the real one than the gap without."], "structure": {"cell": {"a": 7.441, "c": 9.245}, "sites": [["Cs", "2d", "1/3", "2/3", 0.3326], ["Rb", "1a", 0, 0, 0], ["Sb", "2d", "1/3", "2/3", 0.8096], ["Cl", "3e", 0.5, 0, 0], ["Cl", "6i", 0.1694, 0.8306, 0.6629]], "relaxed_in": "r²SCAN+rVV10", "starting_structure": "a calculated one, made by putting other elements into a structure from the Materials Project or the Crystallography Open Database and relaxing it with the learned potential PET-OMat"}, "values": {"electron_mass_mₑ": 0.79, "electron_masses_by_direction_mₑ": {"in the ab plane": 0.9, "along c": 0.64}, "electron_density_of_states_mass_mₑ": 2.5, "effective_density_of_conduction_states_at_300_K_per_cm3": 9.7e+19, "conduction_bottom_at": "near k = (0, 0.17, 0.42)", "distance_to_the_next_conduction_band_eV": 0.0, "hole_mass_mₑ": 0.98, "hole_masses_by_direction_mₑ": {"in the ab plane": 1.7, "along c": 0.53}, "hole_density_of_states_mass_mₑ": 1.2, "effective_density_of_valence_states_at_300_K_per_cm3": 3.5e+19, "valence_top_at": "Γ", "distance_to_the_next_valence_band_eV": 1.92}, "ground_state": {"method": "r²SCAN+rVV10", "program": "dft", "energy_above_hull_meV_per_atom": 6, "magnetic_order": "none"}, "run_times": {"this_property": ["r²SCAN+rVV10 single point with band energies, 6 runs (14 atoms, 18 k-points): from 6 s (bands at 24 k-points) to 19 s (bands at 320 k-points) on 16 vCPUs, summing to 75 s.", "r²SCAN+rVV10 single point with band energies (14 atoms, 18 k-points, bands at 1 k-point): 16 s on 4 vCPUs (Intel Xeon).", "BoltzTraP2, band interpolation and Boltzmann transport (14 atoms, 4 bands, 467 irreducible k-points): 8 s on 4 vCPUs (Intel Xeon).", "Together these used 22 vCPU-minutes."]}}